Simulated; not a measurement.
{"formula": "Ca3Cr2O8", "space_group": "C2", "property": "dielectric response", "method": {"name": "r²SCAN+U (U = 1 eV on Cr) finite displacements for the vibrations and the Born charges, by forces and Berry phases, and HSE06 perturbation theory for the electronic permittivity, at 0 K, in its magnetic order", "program": "dft", "known_error": "In our tests of this method on magnetic insulators in which HSE06 gave a value, most of them with a U, the electronic permittivity was typically 5% from the measured one (12 crystals, whose mean errors reached 10%), and the static one typically 7% (15, many measured at room temperature, whose mean errors reached 21%)."}, "notes": ["Perturbation theory here doesn't take r²SCAN with spin, so the electronic permittivity is HSE06's, on the same structure.", "The indices and the reflectance, at normal incidence, hold well below the gap and above the vibrations, and the polarisability is by Clausius and Mossotti's relation. A single permittivity is a mean over directions, and the single index and the reflectance follow from the mean electronic permittivity. The principal indices are listed lowest first, and the birefringence is their spread.", "Tensors have x along a and y in the plane of a and b, and a Born tensor is that of the atom at its site's listed position, with a row for each direction of the field. An element's sites are numbered in the structure's order.", "The listed frequencies are harmonic, at Γ and transverse, with each degenerate set given once. Stability away from Γ wasn't calculated.", "The static permittivity is for a cell that keeps its shape, so it leaves out any part from a piezoelectric strain.", "The remaining notes are on the crystal's structure and ground state.", "r²SCAN+U can choose the wrong magnetic order, or give one to a crystal that really has none.", "With a U, an order of the d orbitals can distort a crystal far more than it really does."], "caution": "Some of these results are doubtful; see the notes after them.", "values": {"static_permittivity": 22.3, "electronic_permittivity": 3.82, "ionic_permittivity": 18.5, "refractive_index": 1.96, "principal_refractive_indices": [1.938, 1.964, 1.964], "birefringence": 0.026, "reflectance_below_the_gap": 0.104, "electronic_polarisability_Å3_per_formula_unit": 18.8, "static_permittivity_tensor": [[27.0, 0, -2.1], [0, 27.6, 0], [-2.1, 0, 12.4]], "electronic_permittivity_tensor": [[3.76, 0, -0.01], [0, 3.86, 0], [-0.01, 0, 3.85]], "born_charges_e": [{"site": "Ca1", "mean": 2.57, "tensor": [[2.81, 0, 0.04], [0, 2.79, 0], [-0.13, 0, 2.11]]}, {"site": "Ca2", "mean": 2.88, "tensor": [[2.6, 0.19, 0.01], [-0.2, 2.68, 0.09], [0.05, 0.26, 3.35]]}, {"site": "Cr", "mean": 3.67, "tensor": [[3.31, 0.38, 0], [0.16, 3.72, -0.17], [-0.09, -0.39, 3.97]]}, {"site": "O1", "mean": -1.93, "tensor": [[-1.46, -0.84, -0.29], [-0.61, -2.96, -0.53], [-0.13, -0.07, -1.38]]}, {"site": "O2", "mean": -1.94, "tensor": [[-1.81, -0.68, -0.27], [-0.7, -2.34, -0.58], [-0.15, -0.65, -1.66]]}, {"site": "O3", "mean": -1.96, "tensor": [[-1.07, 0.08, 0.09], [-0.01, -1.13, -0.22], [0.17, -0.38, -3.69]]}, {"site": "O4", "mean": -2.0, "tensor": [[-2.98, -0.19, 0.45], [-0.38, -1.38, 0.2], [0.21, 0.34, -1.65]]}], "infrared_active_frequencies_cm-1": [71, 93, 103, 108, 119, 124, 135, 158, 163, 171, 179, 183, 197, 212, 214, 244, 272, 276, 301, 306, 306, 338, 339, 366, 372, 401, 421, 456, 731, 749, 787, 797, 816, 859, 875, 879], "permittivity_that_each_adds": [0.88, 2.45, 0.3, 5.42, 1.36, 1.69, 0.21, 0.68, 1.37, 0.01, 0.0, 0.38, 0.2, 0.28, 0.31, 0.32, 0.0, 0.81, 0.15, 0.19, 0.0, 0.36, 0.05, 0.01, 0.0, 0.0, 0.0, 0.01, 0.15, 0.21, 0.1, 0.2, 0.07, 0.03, 0.02, 0.24], "other_optical_frequencies_cm-1": [], "highest_polar_longitudinal_frequency_cm-1": 983}, "structure": {"cell": {"a": 9.536, "b": 5.368, "c": 7.102, "beta": 116.85}, "sites": [["Ca", "2a", 0, 0, 0], ["Ca", "4c", 0.1988, 0.0576, 0.5973], ["Cr", "4c", 0.0971, 0.5557, 0.7893], ["O", "4c", 0.0063, 0.2774, 0.7061], ["O", "4c", 0.0418, 0.7818, 0.321], ["O", "4c", 0.1734, 0.6197, 0.0471], ["O", "4c", 0.2401, 0.5942, 0.7087]], "relaxed_in": "r²SCAN+U (U = 1 eV on Cr)", "starting_structure": "a guess, made by putting other elements into another crystal's structure, and relaxing or resizing it with learned potentials"}, "ground_state": {"method": "r²SCAN+U", "program": "dft", "energy_above_hull_meV_per_atom": 52, "magnetic_order": "ferromagnetic"}, "notes_on_the_results": {"notes": ["Of the 18.5 that the ions add to the mean permittivity, 5.42 comes from the vibration at 108 cm⁻¹ (kinetic energy 66% Ca and 29% O), 2.45 from that at 93 cm⁻¹ (63% O and 28% Ca) and 1.69 from that at 124 cm⁻¹ (66% O, 20% Ca and 13% Cr). The lowest vibration that adds 0.1 or more is at 71 cm⁻¹ (92% O), and adds 0.88. The polar vibrations' mean frequency, weighted by what each adds and taken over inverse squares, is 119 cm⁻¹.", "The lowest optical vibration's kinetic energy is 92% O, and the highest one's 76% O and 24% Cr.", "Where the gap without exact exchange is narrow or closed, as it is here, HSE06's electronic permittivity can be far off.", "For comparison, the crystal was relaxed again and calculated wholly in PBEsol, with a U of 2.8 eV on Cr. Its volume there is 1.4% smaller. Its gap on the k-mesh is then 0.51 eV. That gives a mean electronic permittivity of 5.68 and a static one of 22.6, with the lowest vibration at 73 cm⁻¹. That relaxation, and any run in PBEsol with phonons or Berry phases, count in this record's times, but not in its values.", "The remaining notes are on the crystal's structure and ground state.", "The crystal's relaxation began in space group R-3m with 13 atoms in the primitive cell, and didn't keep that symmetry.", "In our tests on oxides of tetravalent or pentavalent Cr, so narrow a gap in r²SCAN with a U was typically a quarter of HSE06's. So it may be several times too narrow, though the only one that we could set against measurement was too wide."]}, "run_times": {"this_property": ["r²SCAN+U finite-difference Γ-point phonons with their ground state, 2 runs (13 atoms, spin-polarised): 28 min (245 k-points) and 76 min (968 k-points) on 16 vCPUs (Intel Xeon).", "r²SCAN+U single point with Berry-phase polarisation, 40 runs (13 atoms, 7×7×7 k-mesh, spin-polarised): 38 s to 2.7 min each on 16 vCPUs, summing to 51 min.", "HSE06 single point (13 atoms, 48 k-points, spin-polarised): 2.7 min on 16 vCPUs (Intel Xeon).", "HSE06 DFPT permittivity and Born charges with their ground state (13 atoms, 48 k-points, further k-points of its own for the field's response, spin-polarised): 6.3 min on 32 vCPUs (Intel Xeon).", "PBEsol+U single point, 4 runs (13 atoms, spin-polarised): from 8 s (36 k-points, light settings) to 15 s (60 k-points) on 4 vCPUs (AMD EPYC), summing to 45 s.", "PBEsol+U single point, 2 runs (13 atoms, spin-polarised): 16 s (245 k-points) and 17 s (288 k-points) on 16 vCPUs (AMD EPYC).", "PBEsol+U search for the lowest filling of the orbitals, 2 runs (13 atoms, 18 k-points, spin-polarised, light settings): 8 to 57 s each on 4 vCPUs (AMD EPYC).", "PBEsol+U relaxation (13 atoms, 108 k-points, spin-polarised, 6 steps): 12 s on 16 vCPUs (AMD EPYC).", "PBEsol+U single point with band energies, 3 runs (13 atoms, 245 k-points, spin-polarised): from 17 s (bands at 15 k-points) to 39 s (bands at 232 k-points) on 16 vCPUs (AMD EPYC), summing to 74 s.", "PBEsol+U DFPT Γ-point phonons, permittivity and Born charges with their ground state (13 atoms, 245 k-points, further k-points of its own for the field's response, spin-polarised): 3.1 min on 16 vCPUs (Intel Xeon).", "Together these used 47 vCPU-hours."]}}